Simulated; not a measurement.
{"formula": "LaCo4B4", "space_group": "P4_2/n", "property": "surface energy and work function", "of": {"face": "(1 0 0)", "termination": "half a plane of La, with Co at 0.82 Å beneath it as cut"}, "method": {"name": "r²SCAN on a slab", "program": "dft", "known_error": "In our r²SCAN tests, work functions were 0.2 eV too low on average and up to 0.7 (37 faces of 16 crystals), and five elements' mean surface energies within 21% of measurement; compounds' are untested."}, "notes": ["The slab has no spin, so any moment that Co would take up at the face is left out.", "The surface stress is rough: in our test on one face of a metal, it went from 0.8 to 1.9 N/m with the mesh and the thickness.", "The cut leaves half of one plane on each side, and a face that ends in a whole plane can have very different values.", "The slab is bare and stoichiometric. A learned potential (PET-OMat) chose its cut and starting positions, from which r²SCAN relaxed it. A reconstruction may have been missed, and no other thickness was tried.", "The remaining notes are on the crystal's structure and ground state.", "r²SCAN puts the magnetic metals Cr, Fe and Co too low in energy beside many of their compounds, so one that has been made can seem unstable, most of all where that element is among its competing phases."], "structure": {"origin_choice": 2, "cell": {"a": 7.09, "c": 3.765}, "sites": [["La", "2a", 0.25, 0.25, 0.25], ["Co", "8g", 0.1082, 0.6347, 0.1448], ["B", "8g", 0.0468, 0.911, 0.147]], "relaxed_in": "r²SCAN", "starting_structure": "a calculated one from the Materials Project", "slab": {"atoms": 72, "thickness_A": 14.2, "surface_cell": {"a": 7.09, "b": 7.53, "gamma": 90.0}}}, "values": {"surface_energy_J_per_m2": 1.77, "work_function_eV": 2.71, "tensile_surface_stress_averaged_over_directions_N_per_m": 1.1, "outer_atoms_move_out_from_slab_middle_A": {"La": -0.1}}, "ground_state": {"method": "r²SCAN", "program": "dft", "energy_above_hull_meV_per_atom": 24, "magnetic_order": "none"}, "notes_on_the_results": {"notes": ["The cut breaks 22.5 Co–Co (2.59 to 2.63 Å), 22.5 La–B (2.82 to 3.30 Å), 15.0 Co–B (2.01 to 2.47 Å), 15.0 La–Co (2.93 to 3.05 Å) and 3.7 La–La (3.77 Å) bonds per nm², for the two new faces together.", "Another cut of this face gives 1.97 J/m², as the mean of its two sides."]}, "run_times": {"this_property": ["The learned potential PET-OMat, first guess at the structure, which DFT may not use (18 atoms): 8 s on 4 vCPUs (AMD EPYC).", "The learned potential PET-OMat, screening and relaxations of candidate slabs, 3 runs (at most 112 atoms): from 66 s (1 face) to 4.4 min (13 faces) on 16 vCPUs (AMD EPYC), summing to 7.0 min.", "r²SCAN relaxation in a fixed cell, 4 runs (cell with vacuum): from 88 s (36 atoms, 60 k-points, 6 steps) to 1.9 min (72 atoms, 30 k-points, 6 steps) on 16 vCPUs (AMD EPYC), summing to 6.9 min.", "r²SCAN single point, 8 runs: from 34 s (18 atoms, 1,305 k-points) to 2.5 min (72 atoms, 64 k-points, cell with vacuum) on 16 vCPUs (AMD EPYC), summing to 12 min.", "Together these used 7.0 vCPU-hours.", "These runs were for 4 cuts of its faces together."]}}